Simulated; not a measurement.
{"formula": "AgAlSe2", "space_group": "I-42d", "property": "point defect", "of": {"defect": "interstitial H"}, "method": {"name": "DD-RSH-CAM supercell at one k-point, with the atoms held where r²SCAN left them after a search in PBEsol, and corrected for its size", "program": "VASP 6.6.1, with our DFT code for the band gap and the permittivities, and pydefect 0.10.1 for the correction", "known_error": "Hydrogen's levels were 0.13 eV from measured ones on average in eight semiconductors."}, "notes": ["Charges from +1 to −1 were calculated, in a supercell of 48 atoms whose images lie 11.0 Å apart. There, at one k-point, VASP relaxed eleven defect structures with PBEsol, and then, with r²SCAN, the best at each charge that the defect held. A relaxation stops, often at its first step in the second functional, once it is predicted to gain under 4 meV more in the first or 8 meV in the second, and that gain is counted. One that runs out of steps may have up to 50 meV left. The size correction (after Kumagai and Oba) uses a static permittivity of 8.2 to 8.6 by axis.", "Only a few of its possible places were calculated, so a lower one may have been missed. Only the nearest neighbours are listed, so longer bonds may be left out.", "The remaining notes are on the crystal's structure and ground state.", "r²SCAN puts Cu's and Ag's filled d levels too high, so such a compound's gap is typically 0.6 to 1.1 eV too narrow, and can close."], "caution": "Some of these results are doubtful; see the notes after them.", "values": {"host_band_gap_eV": 2.92, "stable_charges": null, "transition_levels": [{"charges": "+1/-1", "above_valence_band_eV": null, "below_conduction_band_eV": null}]}, "structure": {"cell": {"a": 6.001, "c": 10.935}, "sites": [["Ag", "4a", 0, 0, 0], ["Al", "4b", 0, 0, 0.5], ["Se", "8d", 0.2875, 0.25, 0.125]], "relaxed_in": "r²SCAN", "starting_structure": "a measured one from the Crystallography Open Database"}, "ground_state": {"method": "r²SCAN", "program": "our DFT code", "energy_above_hull_meV_per_atom": 0, "magnetic_order": "none"}, "notes_on_the_results": {"notes": ["VASP then ran DD-RSH-CAM on three of the defect's structures and on the perfect cell, with the atoms held. Those are the states that were stable in r²SCAN or might become so, and the hybrid hasn't tested any other charge. The valence-band top is the perfect cell's highest level, moved by r²SCAN's step from its k-point to the true top, and the gap of 2.9 eV is DD-RSH-CAM's by our DFT code. DD-RSH-CAM's share of exact exchange falls from 100% at short range to 16% at long range, which is the inverse of the crystal's electronic permittivity, and is half way between at 0.4 Å.", "As the Fermi level rises through the gap, the defect's charge seems to go from +1 to −1. (+1/−1) isn't settled: at a charge of 0, the search for a trapped electron found only one that has at most a quarter of its orbital on any one atom, and whose depth this method can't give. Such a carrier can still be a small polaron that one atom shares with its neighbours. By r²SCAN or r²SCAN+rVV10, with the self-interaction taken out, most that we examined had over two thirds of their orbital on seven atoms. Whatever that state's energy, the charges +1 and −1 cross 1.91 eV above the valence-band top and 1.01 eV below the conduction-band bottom, so the donor level is at least that deep. The charge of −1 may not be stable at all, since the state at a charge of 0 may lie lower.", "Counting from the valence-band top, the study from r²SCAN's energies, in HSE06's gap of 2.3 eV, has (+1/−1) unsettled at 1.41 eV.", "At a charge of +1, it has 1 Se at 1.52 Å, and one Ag atom has moved 0.7 Å away from it. At a charge of −1, it has 2 Al at 1.78 to 1.81 Å.", "These further numbers aren't settled. By DD-RSH-CAM's own states, at +1, 0 and −1, (+1/0) lies 0.08 eV inside the conduction band."]}, "run_times": {"this_property": ["Our DFT code, r²SCAN DFPT permittivity and Born charges with their ground state (8 atoms, 75 k-points, 672-point k-mesh for the field's response in a reduced basis): 4.2 min on 16 vCPUs (AMD EPYC).", "Our DFT code, RPA@r²SCAN dielectric matrix at one q-point with its ground state (8 atoms, 4 k-points, 821 empty bands, 150 eV screening cutoff): 15 s on 16 vCPUs (Intel Xeon).", "Our DFT code, DD-RSH-CAM single point (8 atoms, 75 k-points): 44 s on 16 vCPUs (Intel Xeon).", "Our DFT code, DD-RSH-CAM's screened stand-in single point with band energies (8 atoms, 75 k-points, bands at 2 k-points): 65 s on 16 vCPUs (Intel Xeon).", "Our DFT code, r²SCAN single point (8 atoms, 75 k-points): 19 s on 4 vCPUs (Intel Xeon).", "Our DFT code, HSE06 single point with band energies (8 atoms, 75 k-points, bands at 2 k-points): 33 s on 16 vCPUs (Intel Xeon).", "Our DFT code, r²SCAN single point with band energies (8 atoms, 5×5×5 k-mesh, bands at 4 k-points): 10 s on 4 vCPUs (Intel Xeon).", "Our DFT code, r²SCAN DFPT Γ-point phonons, permittivity and Born charges with their ground state (8 atoms, 75 k-points, 672-point k-mesh for the field's response in a reduced basis): 12 min on 16 vCPUs (Intel Xeon).", "pydefect, finite-size charge corrections, 19 runs: 2 to 3 s each on 4 vCPUs (AMD EPYC), summing to 49 s.", "Its runs, timed or not, include those on the perfect crystal, and the semilocal search for the defect's structures."]}}